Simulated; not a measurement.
{"formula": "KIr2O6", "space_group": "P-31m", "property": "magnetic ground state among collinear orders", "method": {"name": "r²SCAN", "program": "dft", "known_error": "On oxides and halides that come out as metals without a U in our tests, it told rightly whether a magnet has a net moment or is an antiferromagnet in 25 of 44, and gave moments to 32 of 38 that have no magnetic order. Its competing phases and elements may have used any of our builds. Put on one zero, their energies agreed within 0.13 meV per atom in nine of ten, but about one magnetic run in fifty ended in another state."}, "notes": ["The moments are spins alone, and a site's is that within a sphere whose radius is about 0.4 of its atom's shortest bond.", "The values with spin–orbit coupling rest on a further run, with no atom moved and the spins started along c. All the others leave it out.", "Without a U, r²SCAN can turn an insulating oxide or halide with moments into a metal.", "r²SCAN can give a metal moments that are too large, or that the real one lacks, and can choose the wrong order."], "caution": "Some of these results are doubtful; see the notes after them.", "structure": {"cell": {"a": 5.27, "c": 5.742}, "sites": [["K", "1a", 0, 0, 0], ["Ir", "2d", "1/3", "2/3", 0.5], ["O", "6k", 0.3891, 0, 0.3194]], "relaxed_in": "r²SCAN", "starting_structure": "a calculated one from the Alexandria database"}, "values": {"magnetic_order": "antiferromagnetic", "kind_of_order_is_decided_in_this_method": false, "net_moment_μB_per_formula_unit": 0.0, "site_moments_μB": {"Ir": [0.19, -0.19], "O": [0.07, -0.07]}, "with_spin_orbit": {"sizes_of_spin_moments_μB": {"Ir": 0.17}}, "without_it_on_the_same_k_points": {"sizes_of_spin_moments_μB": {"Ir": 0.19}}, "list_of_orders": [{"order": "the ground state's order (spins opposed in none of the Ir–Ir pairs at 3.04 Å, all at 5.74 Å and none at 6.09 Å)", "energy_meV_per_magnetic_atom": -1.3}, {"order": "parallel spins", "energy_meV_per_magnetic_atom": 0}, {"order": "spins opposed in 1/3 of the Ir–Ir pairs at 3.04 Å, all at 5.74 Å and 2/3 at 6.09 Å", "energy_meV_per_magnetic_atom": 13.8}, {"order": "spins opposed in 1/3 of the Ir–Ir pairs at 3.04 Å, all at 5.74 Å and all at 6.09 Å", "energy_meV_per_magnetic_atom": 15.7}, {"order": "spins opposed in all of the Ir–Ir pairs at 3.04 Å, none at 5.74 Å and all at 6.09 Å", "energy_meV_per_magnetic_atom": 40}]}, "ground_state": {"method": "r²SCAN", "program": "dft", "energy_above_hull_meV_per_atom": 27}, "notes_on_the_results": {"notes": ["By their coarse meshes of k-points, the list's energies can be several meV off.", "The magnetic order is undecided, since the lowest states are too close to rank with confidence. One of them has a net moment of 1.0 μB per formula unit, and the values are for another. Spins are parallel out to 5.27 Å, and opposed in all of the Ir–Ir pairs at 5.74 Å and in none at 6.09 Å. The spins form alternating (001) layers, 5.7 Å apart.", "This is the lowest state found from ten collinear starts. The list's distances and energies, per Ir, are from rougher runs with fewer k-points, on the structure relaxed from parallel spins. With the full k-points, and relaxed only where that promised a gain, this state lies 0.8 meV per Ir below parallel spins. Relaxing this order promised next to no gain, so its structure is the one to which the parallel start relaxed. The list leaves out further states, from +17.8 up.", "The Ir ions lie on a symmetry axis and, by a rough count from the net moment, may have their d level partly filled, and no run started from a Jahn–Teller distortion that alternates from ion to ion. So r²SCAN could have missed a gap that needs such a distortion, or an order of the orbitals or charges.", "Spin–orbit coupling takes the ground state's density of states at the Fermi level from 0.13 to 0.19 per eV per atom."]}}